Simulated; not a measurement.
{"material": "Cr(110) on TiN(110) (rock salt structure)", "family": "metal films on conducting carbides and nitrides", "design": {"metal": "Cr(110)", "substrate": "TiN(110)"}, "interface": "Cr(110) on TiN(110) (rock salt structure)", "metal_structure": "bcc", "model": "A clean film on a clean face, at 0 K. It is strained to a common cell with at least six of its atoms to a layer, and never to a smaller one or a multiple of that, even where the two lattices match, so it usually meets the face at many different sites. The work of adhesion is the work to part them, or twice the metal's surface energy if that is less. The contact angle follows from it by the Young–Dupré equation.", "method": "r²SCAN+rVV10 with PAW at 450 eV, in our DFT code. The learned potential PET-MAD searched for the face's reconstruction and the film's placing, and DFT relaxed the lowest that it found, with the ceramic's lower half held and the film's outer layers rigid. There is no dipole correction. Each material's crystal and surface energy, and an insulator's band edges, were calculated once beforehand, and aren't among this design's timed runs.", "check_against_measurements": {"summary": "The work of adhesion was compared with published wetting, mostly read at second hand (Samsonov 1980, Xiao 1996, Nicholas 1998, Frage 2002, and others). Nearly all is of liquid drops, whose works were divided by 0.78, the median ratio of the liquids' measured tensions to the calculated surface energies. Only six pairs on these crystals were scored, too few for a verdict. Changes between Ag, Cu, Co and Ni on TiN were 0.89 J/m² off, against 1.68 for predicting none. The one change of substrate was 2.7 J/m² off, against a single doubtful angle for Co on ZrN, so the least change is supported only for a change of metal. On TiN and TiC, Ag, Cu, Co and Sn came out 0.5 to 1.2 J/m² too high. Pairs that reacted in the laboratory or were disputed were left out, though some are allowed here, such as Co on TiC. The angle was not scored, and the height is unchecked. Those six are all on the rock salt structure. Two that were found later, Cu on Mo₂C and Ag on Ti₂SnC, were missed by 0.1 and 0.2 J/m². The second was calculated to wet fully, so its value is just twice silver's surface energy. The other structures are unchecked, as are films of Sb, Bi and compounds.", "properties": {"work of adhesion": {"bar": "missed, with an error in a change of 1.30 J/m² where at most 0.45 was allowed, on 4 independent changes where 8 were needed", "least_change_taken_as_resolved": "1.5 J/m²"}}}, "warnings": ["This method makes chromium far too magnetic, with 2.4 to 2.8 μB inside test films and a lattice constant of 2.945 Å in our DFT code, and 2.7 μB and 2.950 Å for the crystal in VASP, against a measured 0.62 μB and 2.884 Å (as quoted by Harris-Lee et al. 2021, arXiv:2103.02532). Held nonmagnetic, in cells of other strains, its surface energy was a quarter higher, and its work to part about 0.1 J/m² higher on three oxides and 1.0 higher on one nitride. So its values needn't be real chromium's.", "The pair was screened for reactions by a potential with no spin, which can miss this metal's."], "work_of_adhesion_J_per_m2": 3.69, "work_to_part_J_per_m2": 3.69, "work_to_part_before_sides_relax_J_per_m2": 3.97, "work_to_part_by_PET_MAD_J_per_m2": 4.16, "contact_angle_degrees": 80, "metal_surface_energy_J_per_m2": 3.13, "ceramic_surface_energy_mean_of_both_faces_J_per_m2": 3.23, "first_layer_above_highest_ceramic_atom_angstrom": 1.91, "first_layer_to_nearest_ceramic_atom": {"Cr–Ti": {"least_angstrom": 2.58, "mean_angstrom": 2.67}, "Cr–N": {"least_angstrom": 2.02, "mean_angstrom": 2.49}}, "area_angstrom2": 37.9, "film_principal_strains": [0.0144, 0.0144], "angle_as_laid_between_film_shortest_in_plane_bond_and_face_shortest_repeat_degrees": 15.8, "k_mesh": [5, 4, 1], "structure_relaxed_by_PET_MAD": {"cell_angstrom": [[2.988, 4.225, 0.0], [-5.975, 4.225, 0.0], [0.0, 0.0, 26.371]], "elements": ["Ti", "Ti", "Ti", "N", "N", "N", "Ti", "Ti", "Ti", "N", "N", "N", "Ti", "Ti", "Ti", "N", "N", "N", "Ti", "Ti", "Ti", "N", "N", "N", "Ti", "Ti", "Ti", "N", "N", "N", "Ti", "Ti", "Ti", "N", "N", "N", "Cr", "Cr", "Cr", "Cr", "Cr", "Cr", "Cr", "Cr", "Cr", "Cr", "Cr", "Cr", "Cr", "Cr", "Cr", "Cr", "Cr", "Cr", "Cr", "Cr", "Cr", "Cr", "Cr", "Cr"], "positions_angstrom": [[-1.494, 6.337, 5.639], [-4.482, 6.337, 5.639], [-1.494, 2.112, 5.639], [-1.494, 4.226, 5.5], [-4.482, 4.226, 5.5], [1.494, 4.226, 5.5], [-2.988, 4.225, 6.86], [2.987, 4.225, 6.86], [-0.001, 4.225, 6.86], [-2.988, 6.338, 6.949], [-0.0, 2.112, 6.949], [-0.0, 6.338, 6.949], [-1.494, 6.338, 8.447], [1.494, 2.113, 8.447], [-1.494, 2.113, 8.447], [-1.494, 4.225, 8.447], [-4.482, 4.225, 8.447], [1.494, 4.225, 8.447], [-2.99, 4.233, 9.935], [-0.003, -0.005, 9.935], [-0.002, 4.226, 9.947], [-2.988, 6.338, 9.966], [0.006, 2.113, 9.964], [-2.995, 2.114, 9.964], [-1.517, 6.337, 11.523], [1.505, 2.116, 11.519], [-1.5, 2.113, 11.476], [-1.48, 4.224, 11.442], [-4.484, 4.225, 11.43], [1.475, 4.226, 11.442], [-2.983, 4.194, 12.821], [-3.0, 8.482, 12.82], [-0.004, 4.224, 12.919], [-2.988, 6.338, 13.07], [-0.007, 2.087, 12.896], [-2.983, 2.138, 12.896], [1.677, 8.761, 15.148], [-2.281, 7.3, 14.91], [2.756, 6.062, 14.823], [1.293, 3.919, 15.147], [0.22, 6.622, 14.823], [-0.722, 9.601, 14.912], [0.759, 5.299, 16.874], [-0.304, 8.1, 16.864], [-1.252, 10.895, 16.878], [2.208, 7.385, 16.874], [-1.756, 6.015, 16.877], [-2.703, 8.808, 16.862], [1.73, 8.802, 18.788], [-2.253, 7.394, 18.788], [2.726, 5.986, 18.788], [1.232, 3.873, 18.788], [0.236, 6.69, 18.788], [-0.759, 9.507, 18.788], [0.734, 5.282, 20.87], [-0.262, 8.098, 20.87], [-1.257, 10.915, 20.87], [2.228, 7.394, 20.871], [-1.755, 5.986, 20.871], [-2.751, 8.802, 20.871]]}, "structure_relaxed_by_DFT": {"cell_angstrom": [[2.988, 4.225, 0.0], [-5.975, 4.225, 0.0], [0.0, 0.0, 26.371]], "elements": ["Ti", "Ti", "Ti", "N", "N", "N", "Ti", "Ti", "Ti", "N", "N", "N", "Ti", "Ti", "Ti", "N", "N", "N", "Ti", "Ti", "Ti", "N", "N", "N", "Ti", "Ti", "Ti", "N", "N", "N", "Ti", "Ti", "Ti", "N", "N", "N", "Cr", "Cr", "Cr", "Cr", "Cr", "Cr", "Cr", "Cr", "Cr", "Cr", "Cr", "Cr", "Cr", "Cr", "Cr", "Cr", "Cr", "Cr", "Cr", "Cr", "Cr", "Cr", "Cr", "Cr"], "positions_angstrom": [[-1.494, 6.337, 5.639], [-4.482, 6.337, 5.639], [-1.494, 2.112, 5.639], [-1.494, 4.226, 5.5], [-4.482, 4.226, 5.5], [1.494, 4.226, 5.5], [-2.988, 4.225, 6.86], [2.987, 4.225, 6.86], [-0.001, 4.225, 6.86], [-2.988, 6.338, 6.949], [-0.0, 2.112, 6.949], [-0.0, 6.338, 6.949], [-1.494, 6.338, 8.447], [1.494, 2.113, 8.447], [-1.494, 2.113, 8.447], [-1.494, 4.225, 8.447], [-4.482, 4.225, 8.447], [1.494, 4.225, 8.447], [-2.991, 4.226, 9.962], [0.003, -0.001, 9.962], [-0.0, 4.225, 9.965], [-2.988, 6.338, 9.953], [0.006, 2.112, 9.947], [-2.994, 2.113, 9.947], [-1.512, 6.338, 11.506], [1.509, 2.112, 11.504], [-1.495, 2.113, 11.469], [-1.479, 4.224, 11.434], [-4.482, 4.225, 11.43], [1.477, 4.226, 11.434], [-2.98, 4.201, 12.784], [-2.997, 8.475, 12.784], [-0.001, 4.225, 12.84], [-2.988, 6.338, 13.09], [0.003, 2.095, 12.87], [-2.992, 2.131, 12.87], [1.718, 8.764, 15.171], [-2.209, 7.344, 14.965], [2.716, 6.036, 14.854], [1.262, 3.911, 15.172], [0.264, 6.639, 14.854], [-0.785, 9.556, 14.965], [0.763, 5.297, 17.107], [-0.28, 8.091, 17.08], [-1.248, 10.907, 17.092], [2.216, 7.379, 17.107], [-1.748, 5.994, 17.092], [-2.715, 8.81, 17.08], [1.738, 8.803, 19.167], [-2.245, 7.394, 19.167], [2.734, 5.986, 19.167], [1.241, 3.874, 19.167], [0.245, 6.69, 19.167], [-0.751, 9.507, 19.167], [0.743, 5.282, 21.25], [-0.253, 8.099, 21.25], [-1.249, 10.916, 21.25], [2.236, 7.394, 21.25], [-1.747, 5.986, 21.25], [-2.743, 8.803, 21.25]]}, "run_times": ["search of a film's placings with PET-MAD (60 atoms): 42 s on 16 vCPUs (AMD EPYC).", "r²SCAN+rVV10 relaxation of a slab in our DFT code, 6 runs (24 to 60 atoms): 89 to 818 s each on 16 vCPUs (AMD EPYC, Intel Xeon)."]}